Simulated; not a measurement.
{"formula": "YMg2Pt9", "space_group": "P4/mmm", "property": "plasma frequency and Fermi velocity", "method": {"name": "r²SCAN", "program": "The DFT code and BoltzTraP2 26.3.1", "known_error": "In our tests on 28 metals, its plasma frequencies missed the measured ones by 13% in the median and were mostly too high, most of all in the magnets Fe and FeSn, at 1.7 and 2.6 times the measured."}, "notes": ["BoltzTraP2 interpolated the bands from 1734 irreducible k-points. The sums over the Fermi surface are at 300 K, without spin–orbit coupling. The plasma frequency is Drude's, unscreened. All electrons are taken to have one mean free path λ, which isn't calculated. Correlations that make electrons heavier are left out."], "structure": {"cell": {"a": 3.994, "c": 11.923}, "sites": [["Y", "1a", 0, 0, 0], ["Mg", "2g", 0, 0, 0.3397], ["Pt", "1c", 0.5, 0.5, 0], ["Pt", "2e", 0, 0.5, 0.5], ["Pt", "2h", 0.5, 0.5, 0.3381], ["Pt", "4i", 0, 0.5, 0.1777]], "relaxed_in": "r²SCAN", "starting_structure": "a calculated one from the Alexandria database"}, "values": {"plasma_frequency_eV": 4.73, "rms_fermi_velocity_1e5_m_per_s": 4.13, "resistivity_times_mean_free_path_1e-16_ohm_m2": 10.1, "lowest_plasma_frequency_eV": 3.48, "highest_plasma_frequency_eV": 5.24, "resistivity_times_mean_free_path_along_best_axis_1e-16_ohm_m2": 8.3, "resistivity_times_mean_free_path_along_worst_axis_1e-16_ohm_m2": 17.6}, "ground_state": {"method": "r²SCAN", "program": "dft", "energy_above_hull_meV_per_atom": 10, "magnetic_order": "none"}, "notes_on_the_results": {"notes": ["The plasma frequency is 5.24 eV in the ab plane and 3.48 along c, with a root mean square of 4.73. On their own k-mesh, these sums have 0.80 states per eV and atom at the Fermi level.", "The resistivity times λ is 8.30 × 10⁻¹⁶ Ω m² in the ab plane and 17.6 along c, with a harmonic mean of 10.1."]}, "run_times": {"this_property": ["r²SCAN single point with band energies (12 atoms, 256 k-points, bands at 50 k-points): 19 s on 4 vCPUs (AMD EPYC).", "r²SCAN single point with band energies, 9 runs (12 atoms, 256 k-points): from 13 s (bands at 126 k-points) to 28 s (bands at 320 k-points) on 16 vCPUs (AMD EPYC), summing to 3.2 min.", "BoltzTraP2, band interpolation and Boltzmann transport, 5 runs (12 atoms): from 5 s (9 bands, 50 irreducible k-points) to 26 s (10 bands, 1,734 irreducible k-points) on 4 vCPUs (AMD EPYC), summing to 51 s.", "Together these used 56 vCPU-minutes."]}}